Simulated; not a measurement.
{"formula": "Sr2MgTeO6", "space_group": "C2/m", "property": "Seebeck coefficient against doping and temperature", "of": {"carriers": "electrons"}, "method": {"name": "Boltzmann equation at a constant relaxation time, on r²SCAN's bands with spin–orbit coupling", "program": "The DFT code and BoltzTraP2 26.3.1"}, "notes": ["BoltzTraP2 interpolated the bands from 397 k-points that symmetry leaves distinct, and misses further points near the edges by about 1 meV.", "Each mass is that of one parabolic band with as many electrons and the same conductivity or Seebeck coefficient.", "The values without an axis are for grains of all orientations side by side. In so low a symmetry the axes are the conductivity's principal ones, which are found anew at each doping and temperature.", "While one sign of carrier conducts, the coefficient depends on how the relaxation time changes with energy, and not on its length. The second set of values has scattering in proportion to the density of states, which in doped crystals missed measurements by more, nearly always falling short, and sometimes had the wrong sign.", "The highest power factor is sought among the dopings of 10¹⁷ to 10²¹ per cm³ that give the coefficient the carriers' own sign, and leave the Fermi level within 0.5 eV of the gap.", "Doping only moves the Fermi level in the static crystal's bands, which is crude at 10²¹ per cm³. Phonon drag and polarons are left out, and whether the crystal can be so doped or so heated isn't calculated.", "The remaining notes are on the crystal's structure and ground state.", "The gap in r²SCAN is typically 20 to 30% too narrow, by our tests."], "caution": "Some of these results are doubtful; see the notes after them.", "structure": {"cell": {"a": 9.694, "b": 5.596, "c": 5.63, "beta": 125.43}, "sites": [["Sr", "4i", 0.2499, 0, 0.7481], ["Mg", "2a", 0, 0, 0], ["Te", "2d", 0, 0.5, 0.5], ["O", "4i", 0.2594, 0, 0.2133], ["O", "8j", 0.024, 0.2584, 0.2842]], "relaxed_in": "r²SCAN", "starting_structure": "a calculated one from the Materials Project"}, "values": {"net_doping_per_cm3": [1e+18, 1e+19, 1e+20, 1e+21], "seebeck_coefficient_microvolt_per_K": {"300 K": [-391, -201, -63, null], "600 K": [-481, -286, -116, null], "900 K": [-535, -339, -157, null]}, "seebeck_coefficient_with_scattering_by_density_of_states_microvolt_per_K": {"300 K": [-340, -158, -38, null], "600 K": [-431, -238, -77, null], "900 K": [-482, -287, -111, null]}, "seebeck_coefficient_by_axis_microvolt_per_K": {"best conducting": {"300 K": [-390, -201, -63, null], "600 K": [-481, -286, -116, null], "900 K": [-535, -339, -157, null]}, "second": {"300 K": [-391, -201, -63, null], "600 K": [-481, -286, -116, null], "900 K": [-535, -339, -157, null]}, "third": {"300 K": [-391, -201, -63, null], "600 K": [-482, -286, -116, null], "900 K": [-536, -339, -158, null]}}, "conductivity_over_relaxation_time_1e18_per_ohm_m_s": {"300 K": [0.061, 0.61, 5.7, null], "600 K": [0.059, 0.58, 5.6, null], "900 K": [0.056, 0.56, 5.4, null]}, "conductivity_over_relaxation_time_by_axis_1e18_per_ohm_m_s": {"best conducting": {"300 K": [0.065, 0.65, 6.1, null], "600 K": [0.063, 0.62, 5.9, null], "900 K": [0.06, 0.6, 5.8, null]}, "second": {"300 K": [0.059, 0.59, 5.5, null], "600 K": [0.057, 0.57, 5.4, null], "900 K": [0.055, 0.54, 5.2, null]}, "third": {"300 K": [0.059, 0.58, 5.5, null], "600 K": [0.057, 0.56, 5.4, null], "900 K": [0.054, 0.54, 5.2, null]}}, "fermi_level_above_the_conduction_band_bottom_eV": {"300 K": [-0.05, 0.02, 0.16, null], "600 K": [-0.16, -0.03, 0.15, null], "900 K": [-0.29, -0.1, 0.12, null]}, "conductivity_mass_in_electron_masses": {"300 K": [0.46, 0.46, 0.49, null], "600 K": [0.48, 0.48, 0.51, null], "900 K": [0.5, 0.5, 0.52, null]}, "seebeck_mass_in_electron_masses": {"300 K": [0.45, 0.45, 0.46, null], "600 K": [0.46, 0.46, 0.46, null], "900 K": [0.46, 0.46, 0.47, null]}, "highest_power_factor_over_relaxation_time_1e10_W_per_m_K2_s": {"300 K": 2.8, "600 K": 7.6, "900 K": 13}, "doping_at_that_power_factor_per_cm3": {"300 K": 3e+19, "600 K": 7e+19, "900 K": 1e+20}, "seebeck_coefficient_at_that_power_factor_microvolt_per_K": {"300 K": -130, "600 K": -135, "900 K": -137}, "gap_of_these_bands_eV": 3.54}, "ground_state": {"method": "r²SCAN", "program": "dft", "energy_above_hull_meV_per_atom": 0, "magnetic_order": "none"}, "notes_on_the_results": {"notes": ["The bands have a gap of 3.54 eV, against a gap of 3.53 eV without spin–orbit coupling.", "Within 0.3 eV of their bottom, the conduction bands have minima at Γ (one valley).", "A null Seebeck coefficient at one doping is where the Fermi level would lie over 0.5 eV beyond the gap, which wasn't calculated."], "on_the_method": {"known_error": "In our only tests with gaps over 1 eV in r²SCAN, on three oxides and TiCoSb, whose gaps reach 2.2 eV, it fell short of all 14 measured coefficients, typically by a third."}}, "run_times": {"this_property": ["r²SCAN+SOC single point with band energies, 3 runs (10 atoms, 4×4×4 k-mesh): from 11 s (bands at 46 k-points) to 34 s (bands at 299 k-points) on 16 vCPUs (AMD EPYC), summing to 66 s.", "BoltzTraP2, band interpolation and Boltzmann transport (10 atoms, 9 bands, 397 irreducible k-points): 8 s on 4 vCPUs (AMD EPYC).", "BoltzTraP2, band interpolation and search for valleys (10 atoms, 9 bands, 397 irreducible k-points): 4 s on 4 vCPUs (AMD EPYC).", "Together these used 18 vCPU-minutes."]}}